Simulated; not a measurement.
{"property": "binding of a point defect to a dislocation", "host": "SiC", "host_structure": "4H", "dislocation": "basal 90° Shockley partial", "burgers_vector": "1/3⟨1-100⟩, 1.78 Å long", "line": "⟨11-20⟩", "glide_plane": "(0001)", "core": "Si core", "form": "glide set, with the double-period reconstruction", "defect": "Mo in place of Si", "series": ["Substitutes for Si, and its vacancy, at the basal 90° Shockley partial (Si core; double period) in 4H-SiC, by defect", "Mo in place of Si at the dislocations of 4H-SiC, by dislocation"], "definition": "The defect's energy in the perfect crystal less that at its best place found at the core, each over the same cell without it, so that a positive value means attraction. The defect is defined by the atoms added and removed, and may take any shape. The main value has the Fermi level at the middle of each method's own gap, and on each side the charge that HSE06 makes stable there, among those found. The cores' own bands keep their filling.", "cell": "A periodic cell of 896 atoms, 12.3 Å long along the line, has two straight dislocations of opposite sign, joined by a ribbon of single Shockley stacking fault. Each lies 19 Å from the nearest other, and the cell was strained to cancel its mean stress, except along the line. The two cores are chemically unlike. One dislocation takes the defect.", "method": "Plane-wave PAW DFT in our DFT code, at 0 K, with no vibrations or spin–orbit coupling. Every run has a cutoff of 330 eV (the middle of its fade, and below the program's default for many elements) and Gaussian smearing of 0.01 eV. r²SCAN relaxed the structures, at its own lattice. The values in HSE06 and a dielectric-dependent r²SCAN hybrid (15.1% exact exchange, which is 1/ε∞ in r²SCAN) are single points on those. Each supercell's energy follows our DFT code's search for lower electronic states, magnetic ones included. The reference is a perfect supercell of 896 atoms with the same length along the line. Forces are under 0.02 eV/Å, at the k-point (¼, ¼, ¼). Charged cells have Kumagai and Oba's correction, with r²SCAN's static permittivity (a mean of 10.0), and the two cells are aligned by the potential at the atoms farthest from the cores. A charge counts only where our own test finds its carriers bound to the defect, and not spread through the cell or along a core. A carrier that only a hybrid's own relaxation would trap is missed.", "search": "At the core the learned potential PET-MAD made 64 relaxations, from unlike sites and from random leaps. At each charge of the main search another learned potential relaxed 44 starts. DFT relaxed 25 structures: the lowest of those and some sites picked for their strain or bonding, and at other charges its own lowest and some with a bond opened. The perfect crystal was searched likewise, with 13 in DFT.", "known_errors": "This kind of calculation missed its small check against measurements. In Si, r²SCAN binds neutral O 44% and neutral B 90% more strongly than measured, and neutral Au 53% more weakly, though measurements average over sites. A weaker check of sites, mostly against images of nitride alloys, passed with 9 of 10: in eight cases in GaN, AlN and diamond (four from one experiment) r²SCAN puts the solute on the observed side of the core, as its size alone would, and in GaN it picks the dislocation that gathers more Al, but not the one that gathers more Mg. Binding energies in other hosts, and the charge levels, are unchecked. In 15 repeats, a cell with 1.8 times the atoms changed r²SCAN's binding by 0.025 eV (3%) on average, and by up to 0.08 eV (20%) for a charged dopant in GaAs. In 5, a longer line changed it by 0.016 eV (1%) on average. In 29 random cases, two searches from different seeds, one twice as wide and neither with exchanges of atoms, gave main values within 0.05 eV in 25. For a vacancy and an interstitial in SiC they differed by 0.6 and 0.7 eV (19 and 66%). In 6 cases the energy at some charge differed by over 0.1 eV, so the other charges and the levels are less sure. On 67 bindings in 14 semiconductors, r²SCAN in VASP differed by 0.024 eV (2%) on average, and at most by 0.18 eV (43%), for Cu in InP. That leaves out five in which VASP ended in another spin state, and those in which it gave no value. In 58 tests of r²SCAN, PBEsol and RPBE on small cells, these settings gave forces within 0.5% of those at 600 eV with the default cores.", "charge": {"at_the_core": 0, "in_the_perfect_crystal": 0}, "binding_energy_eV": {"r²SCAN": 1.11, "HSE06": 1.09, "dielectric-dependent r²SCAN hybrid": 1.12}, "second_code": {"about": "r²SCAN single points on the same structures and k-points, in VASP at 520 eV with its own PAW files and from the same starting moments, with the charge 0 on both sides.", "binding_eV": {"VASP": 1.12, "our DFT code": 1.11}}, "by_charge": {"+2": {"r²SCAN at the core": "3 C at 1.93–2.04 Å, 0.0 μB, but not stable while the clean core is neutral, so the core itself may hold these carriers", "r²SCAN in the perfect crystal": "4 C at 1.96 Å, 0.0 μB"}, "+1": {"r²SCAN at the core": "3 C at 1.96–2.05 Å, 1.0 μB", "r²SCAN in the perfect crystal": "4 C at 1.98–2.01 Å, 1.0 μB", "binding_eV": {"r²SCAN": 1.24, "HSE06": 1.2}}, "0": {"r²SCAN at the core": "4 C at 2.06–2.10 Å, 2.0 μB", "r²SCAN in the perfect crystal": "4 C at 2.03–2.07 Å, 2.0 μB", "binding_eV": {"r²SCAN": 1.11, "HSE06": 1.09}}, "−1": {"r²SCAN at the core": "3 C + 1 Si at 2.03–2.45 Å, 1.0 μB", "r²SCAN in the perfect crystal": "4 C at 2.05–2.09 Å, 3.0 μB, and metastable, as freeing carriers to a band gains 0.10 eV"}, "−2": {"r²SCAN at the core": "4 C at 2.10–2.16 Å, 2.0 μB, but not stable while the clean core is neutral, so the core itself may hold these carriers", "r²SCAN in the perfect crystal": "4 C at 2.05–2.29 Å, 0.0 μB, and metastable, as freeing carriers to a band gains 0.68 eV"}}, "charge_levels": {"about": "Transitions between the charges that count, in eV above the perfect crystal's valence edge, so with no shallow, hydrogen-like ones. HSE06 has only the charges that r²SCAN makes stable in or near its gap, at the core or in the crystal. The core's are given only within the window in which the clean core stays neutral, as judged by the clean array's bands and by opening a bond to trap two carriers.", "r²SCAN": {"crystal's_gap": 2.61, "in_the_perfect_crystal": {"+2/+1": 0.33, "+1/0": 0.88}, "window": [0.48, 2.4], "at_the_core": {"+1/0": 1.01, "0/−1": 2.27}, "binding_eV_with_the_Fermi_level_at_the_window's_ends": [1.24, 1.25]}, "HSE06": {"crystal's_gap": 3.14, "in_the_perfect_crystal": {"+2/+1": 0.54, "+1/0": 1.19, "0/−1": 3.08}, "window": [0.6, 2.91], "at_the_core": {"+1/0": 1.3, "0/−1": 2.62}, "binding_eV_with_the_Fermi_level_at_the_window's_ends": [1.2, 1.37]}}, "structures_in_r²SCAN": {"about": "Of the main states. Atoms are given in Å from the guest, with z along the line, and at the core y normal to (0001). The crystal's nearest neighbours are 1.89 Å apart. A Löwdin charge depends on its basis, and suits only a comparison of the two places.", "clean_core": {"period_ang": 6.16, "in_6.16_ang_of_line": {"rings_of_3_4_5_or_7_atoms": {"5": 4, "7": 8}, "atoms_without_their_four_usual_neighbours": {"Si bonded to 3 C and 1 Si": 4}}, "shortest_and_longest_bonds_ang": {"Si–C": [1.83, 2.04], "Si–Si": [2.33, 2.33]}, "least_and_greatest_bond_angle_deg": [94, 134]}, "at_the_core": {"ang_from_the_core's_middle": 2.1, "side": "away from the extra half-plane (stretched)", "clean_site's_Voronoi_volume_percent_over_the_crystal's": 8.1, "clean_site's_neighbours": {"C": 4}, "electron's_potential_energy_at_the_clean_site_over_the_far_atoms'_eV": -0.38, "nearest_atoms": "4 C at 2.06–2.10 Å", "ang_off_its_site": 0.09, "host_atoms_that_moved_over_0.3_bonds": 0, "Lowdin_charge_e": 1.0, "moment_added_to_the_cell_muB": 2.0, "guest's_Hirshfeld_moment_muB": 1.46, "atoms": ["Mo 0.00 0.00 0.00", "C -1.15 -0.58 1.60", "C -1.17 -0.59 -1.62", "C 2.00 -0.59 -0.05", "C 0.65 1.99 0.16", "Si -0.41 2.67 -1.19", "Si 1.81 -2.48 -0.05", "C -0.05 -3.07 -0.04", "Si -1.01 -2.48 1.52", "Si -0.25 0.09 -3.09", "Si -0.24 0.10 3.11", "Si -1.02 -2.49 -1.59", "Si 2.86 0.07 1.49", "Si 2.82 0.07 -1.62", "Si 0.30 2.73 1.87", "Si -2.98 0.03 1.48"]}, "in_the_perfect_crystal": {"nearest_atoms": "4 C at 2.03–2.07 Å", "ang_off_its_site": 0.09, "host_atoms_that_moved_over_0.3_bonds": 0, "Lowdin_charge_e": 0.96, "moment_added_to_the_cell_muB": 2.0, "guest's_Hirshfeld_moment_muB": 1.46, "relaxation_volume_from_the_cell's_pressure_ang3": 7.7, "atoms": ["Mo 0.00 0.00 0.00", "C 0.98 -0.59 -1.68", "C 0.98 -0.59 1.68", "C -1.95 -0.59 0.00", "C 0.00 2.07 0.00", "C 0.00 -3.02 0.00", "Si -1.82 -2.45 0.00", "Si 0.91 -2.45 -1.57", "Si 0.91 -2.45 1.58", "Si 0.00 0.09 -3.11", "Si 0.00 0.09 3.12", "Si -2.71 0.09 -1.56", "Si -2.71 0.09 1.56", "Si 2.71 0.09 -1.56", "Si 2.71 0.09 1.56", "Si -0.89 2.62 -1.55", "Si -0.89 2.62 1.55", "Si 1.79 2.62 0.00"]}}, "run_times": ["r²SCAN relaxation of the host alone in the dipole's cell, with a search for lower electronic states, in our DFT code (896 atoms): 516 s on 32 vCPUs (AMD EPYC).", "a search of a defect's sites and shapes, with the learned potential PET-MAD, 2 runs (896 atoms): 214 to 239 s each on 16 vCPUs (Intel Xeon).", "r²SCAN relaxation of the defect in the dipole's cell, with a search for lower electronic states, in our DFT code, 25 runs (896 atoms): 1,039 to 6,940 s each on 32 vCPUs (AMD EPYC).", "relaxations with a learned potential, and not DFT, 10 runs (896 atoms): 9 to 23 s each on one shared H100.", "r²SCAN relaxation of the host after the guest has left, in the dipole's cell, with a search for lower electronic states, in our DFT code, 2 runs (896 atoms): 693 to 707 s each on 32 vCPUs (AMD EPYC).", "HSE06 single point of the defect in the dipole's cell, with a search for lower electronic states, in our DFT code, 5 runs (896 atoms): 95 to 231 s each on one H200.", "HSE06 single point of the host alone in the dipole's cell, with a search for lower electronic states, in our DFT code (896 atoms): 58 s on one H200.", "r²SCAN relaxation of carriers that the clean core traps, in the dipole's cell, with a search for lower electronic states, in our DFT code, 2 runs (896 atoms): 600 to 648 s each on 32 vCPUs (AMD EPYC).", "HSE06 single point of carriers that the clean core traps, in the dipole's cell, with a search for lower electronic states, in our DFT code (896 atoms): 62 s on one H200.", "dielectric-dependent r²SCAN hybrid single point of the defect in the dipole's cell, with a search for lower electronic states, in our DFT code (896 atoms): 135 s on one H200.", "dielectric-dependent r²SCAN hybrid single point of the host alone in the dipole's cell, with a search for lower electronic states, in our DFT code (896 atoms): 86 s on one H100.", "r²SCAN relaxation of the host alone in the perfect supercell, with a search for lower electronic states, in our DFT code (896 atoms): 455 s on 32 vCPUs (AMD EPYC).", "r²SCAN relaxation of the defect in the perfect supercell, with a search for lower electronic states, in our DFT code, 13 runs (896 atoms): 842 to 5,168 s each on 32 vCPUs (AMD EPYC).", "HSE06 single point of the defect in the perfect supercell, with a search for lower electronic states, in our DFT code, 3 runs (896 atoms): 71 to 145 s each on one H100.", "HSE06 single point of the host alone in the perfect supercell, with a search for lower electronic states, in our DFT code (896 atoms): 61 s on one H200.", "HSE06 single point of the defect in the perfect supercell, with a search for lower electronic states, in our DFT code (896 atoms): 161 s on one H200.", "dielectric-dependent r²SCAN hybrid single point of the defect in the perfect supercell, with a search for lower electronic states, in our DFT code (896 atoms): 93 s on one H100.", "dielectric-dependent r²SCAN hybrid single point of the host alone in the perfect supercell, with a search for lower electronic states, in our DFT code (896 atoms): 88 s on one H100."]}